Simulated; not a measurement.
{"formula": "Y3NiIn3Ge2", "space_group": "P-62m", "property": "plasma frequency and Fermi velocity", "method": {"name": "r²SCAN", "program": "The DFT code and BoltzTraP2 26.3.1", "known_error": "In our tests on 28 metals, its plasma frequencies missed the measured ones by 13% in the median and were mostly too high, most of all in the magnets Fe and FeSn, at 1.7 and 2.6 times the measured."}, "notes": ["BoltzTraP2 interpolated the bands from 1680 irreducible k-points. The sums over the Fermi surface are at 300 K, without spin–orbit coupling. The plasma frequency is Drude's, unscreened. All electrons are taken to have one mean free path λ, which isn't calculated. Correlations that make electrons heavier are left out.", "These are the figures of the magnetic order that is given, and can change much with that order."], "caution": "The crystal's structure or ground state is in some doubt; see the notes after the results.", "structure": {"cell": {"a": 7.295, "c": 4.221}, "sites": [["Y", "3f", 0.4018, 0, 0], ["Ni", "1a", 0, 0, 0], ["In", "3g", 0.7621, 0, 0.5], ["Ge", "2d", "1/3", "2/3", 0.5]], "relaxed_in": "r²SCAN", "starting_structure": "a calculated one from the Alexandria database"}, "values": {"plasma_frequency_eV": 2.86, "rms_fermi_velocity_1e5_m_per_s": 3.75, "resistivity_times_mean_free_path_1e-16_ohm_m2": 25.3}, "ground_state": {"method": "r²SCAN", "program": "dft", "energy_above_hull_meV_per_atom": 31, "magnetic_order": "antiferromagnetic", "kind_of_order_is_decided_in_this_method": false}, "notes_on_the_results": {"notes": ["On their own k-mesh, these sums have 0.48 states per eV and atom at the Fermi level.", "The resistivity times λ is 25.4 × 10⁻¹⁶ Ω m² in the ab plane and 25.2 along c, with a harmonic mean of 25.3.", "The remaining notes are on the crystal's structure and ground state.", "The magnetic order is undecided, since the lowest states are too close to rank with confidence. Only some starts reach its moments, and DFT often gives such a metal moments that the real one lacks, so this one's may not be real."]}, "run_times": {"this_property": ["r²SCAN single point with band energies, 12 runs (18 atoms, 288 k-points, spin-polarised): from 77 s (bands at 48 k-points) to 5.2 min (bands at 560 k-points) on 16 vCPUs, summing to 39 min.", "BoltzTraP2, band interpolation and Boltzmann transport, 5 runs (18 atoms): from 3 s (14 bands, 48 irreducible k-points) to 21 s (16 bands, 1,680 irreducible k-points) on 4 vCPUs (AMD EPYC), summing to 38 s.", "Together these used 10 vCPU-hours."]}}